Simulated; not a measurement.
{"formula": "YGaGe", "space_group": "P3m1", "property": "relaxed structure and formation energy", "method": {"name": "r²SCAN", "program": "dft", "known_error": "On alloys and other crystals with few anions or none in our tests, it missed measured formation enthalpies by 0.05 eV per atom and volumes by 1.5% on average. Its competing phases and elements may have used any of our builds. Put on one zero, their energies agreed within 0.13 meV per atom in nine of ten, but about one magnetic run in fifty ended in another state."}, "notes": ["A learned potential took the relaxation's first steps, and DFT finished it. No distortion of lower symmetry was looked for, except any that an order of spins or orbitals brings, so the crystal may be unstable against one.", "The hull is built from a list of measured and predicted phases of these elements, in the same method. Most of those were relaxed by a learned potential and then loosely by DFT, which in a few left the potential's cell as it was.", "In our tests the cohesive energies of 22 transition metals missed by 0.4 eV per atom on average, and a compound carries its elements' errors in proportion.", "The states at the Fermi level are averaged over about 0.1 eV.", "The formation energy is relative to hcp Y (ferromagnetic in r²SCAN, unlike the real metal; the moments lower that metal by about 40 meV per Y atom), α-Ga and diamond Ge."], "structure": {"cell": {"a": 4.102, "c": 4.329}, "sites": [["Y", "1a", 0, 0, 0], ["Ga", "1b", "1/3", "2/3", 0.4035], ["Ge", "1c", "2/3", "1/3", 0.5804]], "relaxed_in": "r²SCAN", "before_relaxation": {"source": "a calculated one from the Alexandria database", "space_group": "P3m1", "cell": {"a": 4.144, "c": 4.316}, "sites": [["Y", "1a", 0, 0, 0], ["Ga", "1b", "1/3", "2/3", 0.4049], ["Ge", "1c", "2/3", "1/3", 0.5852]]}}, "values": {"formation_energy_eV_per_atom": -0.731, "energy_above_hull_meV_per_atom": 5, "cohesive_energy_eV_per_atom": 4.34, "band_gap_eV": 0.0, "states_at_fermi_level_per_eV_per_atom": 0.13, "unenhanced_sommerfeld_coefficient_mJ_per_K2_per_mol_of_atoms": 0.31, "density_g_per_cm3": 6.09, "volume_Å3_per_atom": 21.03, "magnetic_order": "none", "dimensions_of_bonding": 3, "is_polar": true, "nearest_neighbours_Å": {"Ga–Ge": 2.49, "Y–Ga": 2.94}, "neighbours": {"Y": "3 Ga at 2.94 Å and 6 Ge (3 at 2.98 and 3 at 3.45 Å)", "Ga": "3 Ge at 2.49 Å and 3 Y at 2.94 Å", "Ge": "3 Ga at 2.49 Å and 6 Y (3 at 2.98 and 3 at 3.45 Å)"}, "lowest_mixture_of_other_formulas": [{"formula": "Y2Ga3Ge", "space_group": "Pmm2", "share_of_atoms": 0.5, "formation_energy_eV_per_atom": -0.758, "structure_is_from": "Alexandria"}, {"formula": "Y4Ga2Ge5", "space_group": "P2/m", "share_of_atoms": 0.458, "formation_energy_eV_per_atom": -0.778, "structure_is_from": "Alexandria"}, {"formula": "Ge", "share_of_atoms": 0.042}], "energy_above_that_mixture_meV_per_atom": 5}, "notes_on_the_results": {"notes": ["Another structure of this formula, one built by analogy with a form of CeGaGe, in space group I4_1md, lies 25 meV per atom above the crystal.", "No lower state came from starting with parallel spins.", "It has no gap, as the valence and conduction bands overlap, by at least 0.53 eV."]}, "run_times": {"relaxation_and_ground_state": ["The learned potential PET-MAD, first guess at the structure, which DFT may not use (3 atoms): 14 s on 4 vCPUs (Intel Xeon).", "r²SCAN single point, 4 runs (3 atoms): from 5 s (600 k-points, light settings) to 11 s (600 k-points, spin-polarised, light settings) on 4 vCPUs (AMD EPYC), summing to 31 s.", "r²SCAN relaxation (3 atoms, 9×9×9 k-mesh, 6 steps): 13 s on 4 vCPUs (AMD EPYC).", "r²SCAN relaxation (3 atoms, 3,840 k-points, 6 steps): 21 s on 16 vCPUs (AMD EPYC).", "r²SCAN single point with band energies, 3 runs (3 atoms, 900 k-points): from 9 s (bands at 7 k-points) to 15 s (bands at 410 k-points) on 4 vCPUs (AMD EPYC), summing to 34 s.", "r²SCAN single point with band energies (3 atoms, 900 k-points, bands at 1,252 k-points): 13 s on 16 vCPUs (AMD EPYC).", "Together these used 15 vCPU-minutes."]}}